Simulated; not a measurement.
{"formula": "Nb2CrIr9", "space_group": "P4/mmm", "property": "Mössbauer parameters", "of": {"nucleus": "193Ir"}, "method": {"name": "r²SCAN", "program": "dft", "known_error": "These runs use the DFT code's usual PAW data, as the ground state did."}, "notes": ["The hyperfine field rests on the calculated magnetic order, leaves out its orbital and dipolar parts, which can be as large, and isn't given as a value. It has hardly been tested at this nucleus, and may be several times off.", "Spin–orbit coupling is left out, which can move the gradients at and beside Ir. In our tests it moved some heavy elements' by next to nothing, and Bi's in Bi₂Se₃ by over half.", "The gradients are those of the magnetic state, whose order, uneven filling of the orbitals or slight distortion can give a site a gradient or an asymmetry that the structure's symmetry forbids.", "The remaining notes are on the crystal's structure and ground state.", "r²SCAN puts the magnetic metals Cr, Fe and Co too low in energy beside many of their compounds, so one that has been made can seem unstable, most of all where that element is among its competing phases.", "r²SCAN can give a metal moments that are too large, or that the real one lacks, and can choose the wrong order."], "caution": "Some of these results are doubtful; see the notes after them.", "structure": {"cell": {"a": 3.873, "c": 11.603}, "sites": [["Nb", "2g", 0, 0, 0.3299], ["Cr", "1a", 0, 0, 0], ["Ir", "1c", 0.5, 0.5, 0], ["Ir", "2e", 0, 0.5, 0.5], ["Ir", "2h", 0.5, 0.5, 0.332], ["Ir", "4i", 0, 0.5, 0.1628]], "relaxed_in": "r²SCAN", "starting_structure": "a calculated one from the Alexandria database"}, "values": {"sites": {"Ir1": {"isomer_shift_mm_per_s": 0.49, "quadrupole_splitting_mm_per_s": -0.41, "Vzz_1e21_V_per_m2": -2.66, "asymmetry": 0, "Vzz_axis": "along c", "contact_hyperfine_field_T": null}, "Ir2": {"isomer_shift_mm_per_s": 0.6, "quadrupole_splitting_mm_per_s": -0.26, "Vzz_1e21_V_per_m2": -1.55, "asymmetry": 0.74, "Vzz_axis": "at right angles to c", "contact_hyperfine_field_T": null}, "Ir3": {"isomer_shift_mm_per_s": 0.67, "quadrupole_splitting_mm_per_s": -0.46, "Vzz_1e21_V_per_m2": -2.97, "asymmetry": 0, "Vzz_axis": "along c", "contact_hyperfine_field_T": null}, "Ir4": {"isomer_shift_mm_per_s": 0.58, "quadrupole_splitting_mm_per_s": -0.35, "Vzz_1e21_V_per_m2": -2.15, "asymmetry": 0.55, "Vzz_axis": "at right angles to c", "contact_hyperfine_field_T": null}}, "mean_isomer_shift_mm_per_s": 0.59}, "ground_state": {"method": "r²SCAN", "program": "dft", "energy_above_hull_meV_per_atom": 28, "magnetic_order": "ferromagnetic", "kind_of_order_is_decided_in_this_method": false}, "notes_on_the_results": {"notes": ["The parameters are for atoms at rest. Velocities are for the γ ray of 73 keV. The splitting has the sign of eQVzz, for the ground level's tabulated quadrupole moment Q of +751 mb (Stone, IAEA, INDC(NDS)-0833, 2021). A site's number counts its element's sites in the structure's order.", "At Ir1 the calculation gives a contact hyperfine field of −40.2 T, counted as positive along the crystal's net spin moment.", "At Ir2, a coarser mesh of k-points changes the quadrupole splitting by 0.02 mm/s.", "At Ir2 the calculation gives a contact hyperfine field of −2.7 T, counted as positive along the crystal's net spin moment.", "At Ir3 the calculation gives a contact hyperfine field of −7.9 T, counted as positive along the crystal's net spin moment.", "At Ir4 the calculation gives a contact hyperfine field of −25.1 T, counted as positive along the crystal's net spin moment.", "By Löwdin's projections in the DFT code, Ir1's d orbitals hold 7.88 electrons, and dxy + dx²−y² − (dxz + dyz)/2 − dz² is +0.05, with z along the axis of Vzz; Ir3's d orbitals hold 7.89 electrons, and dxy + dx²−y² − (dxz + dyz)/2 − dz² is +0.04, with z along the axis of Vzz; Ir4's d orbitals hold 7.88 electrons, and dxy + dx²−y² − (dxz + dyz)/2 − dz² is +0.05, with z along the axis of Vzz. These counts move charge from anions to cations, so they compare only between sites with like neighbours, and to about 0.03 electron. A positive imbalance makes Vzz more positive, but uneven p orbitals, which aren't counted, often outweigh it.", "The isomer shift is against Ir metal, from the density at the nucleus by a straight line that is fitted to the measured shifts of 7 sites. So few sites make the known error itself unsure, and five of them are complex ions, which we calculated in salts of our own choice.", "The remaining notes are on the crystal's structure and ground state.", "The magnetic order is undecided, since the lowest states are too close to rank with confidence."]}, "run_times": {"this_property": ["r²SCAN single point with electric field gradients (12 atoms, 1,152 k-points, spin-polarised): 79 s on 16 vCPUs (Intel Xeon).", "r²SCAN single point with electric field gradients on a coarser k-mesh as a check (12 atoms, 486 k-points, spin-polarised): 85 s on 4 vCPUs (Intel Xeon).", "r²SCAN single point (12 atoms, 648 k-points, spin-polarised): 63 s on 16 vCPUs (Intel Xeon).", "Together these used 44 vCPU-minutes."]}}